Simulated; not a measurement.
{"formula": "Y2Pd2Sn", "space_group": "C2/c", "property": "orbital make-up of the electronic states", "method": {"name": "r²SCAN, with Löwdin's projections of the states", "program": "our DFT code", "known_error": "In our tests on 61 crystals, our DFT code and VASP agreed within 0.05 eV on a centre and 1 point on a share nine times in ten, but another choice of orbitals often changes a share by 10 to 60% of itself, and typically moves a centre by 0.1 eV, or by 0.3 for an early metal's d and 0.7 for a metal's p."}, "notes": ["Our DFT code projects the states on free atoms' orbitals, made orthogonal by Löwdin's method, and our own script averages over energy, so counts and shares are approximate.", "A shell's centre is the mean energy of the middle 80% of its filled states, over all its element's atoms, and its marks are the means around their 10% and 90% points. Its count includes its share of the bonds, so a formally empty shell has one too.", "Energies are from the Fermi level, and states are counted down to −12 eV, or −17 for Y 4d, Sn 5s and Sn 5p. A shell may have gaps between its marks, so its centre is a mean and needn't be a level. Weight in a distant band can pull a mark far out, and the centre too.", "Densities of states are of both spins, and are converged to about 5%, except beside narrow peaks and in dips. Those at the Fermi level are averaged over about 0.1 eV, so beside a steep edge they take in its tail.", "The rest of the states lies in shells that aren't named, such as most elements' outer s, or in no orbital, as between the atoms. Most metals' empty p shells aren't projected on, so their neighbours' counts and shares take in part of that weight.", "The d shell of Y is wide enough to take in part of the neighbours' states, so its weight in the filled states and at the Fermi level can be too high.", "These states are calculated without spin–orbit coupling, which would split Sn 5p."], "caution": "The crystal's structure or ground state is in some doubt; see the notes after the results.", "structure": {"cell": {"a": 10.071, "b": 5.511, "c": 8.205, "beta": 106.09}, "sites": [["Y", "8f", 0.1521, 0.1606, 0.1509], ["Pd", "8f", 0.1325, 0.3637, 0.496], ["Sn", "4e", 0, 0.6951, 0.25]], "relaxed_in": "r²SCAN", "starting_structure": "a calculated one from the Alexandria database"}, "values": {"filled_shells": {"Y 4d": {"electrons_per_atom": 1.9, "centre_eV": -2.49, "lower_mark_eV": -5.5, "upper_mark_eV": -0.4}, "Pd 4d": {"electrons_per_atom": 9.3, "centre_eV": -3.54, "lower_mark_eV": -4.6, "upper_mark_eV": -2.2}, "Sn 5s": {"electrons_per_atom": 1.3, "centre_eV": -8.03, "lower_mark_eV": -8.8, "upper_mark_eV": -3.3}, "Sn 5p": {"electrons_per_atom": 3.1, "centre_eV": -2.82, "lower_mark_eV": -5.0, "upper_mark_eV": -0.6}}, "states_at_the_fermi_level_per_eV_per_atom": 0.4, "mean_states_per_eV_per_atom_in_ranges_from_the_fermi_level": {"−1.5 to 0 eV": 0.47, "−0.3 to 0 eV": 0.35, "0 to 0.3 eV": 0.61, "0 to 1.5 eV": 0.79}, "shares_at_the_fermi_level_percent": {"Y 4d": 60, "Pd 4d": 13, "Sn 5p": 12, "Sn 5s": 1, "the rest": 15}, "states_at_the_fermi_level_per_eV_per_atom_of_its_element": {"Y 4d": 0.6, "Pd 4d": 0.13, "Sn 5s": 0.019, "Sn 5p": 0.25}}, "ground_state": {"method": "r²SCAN", "program": "our DFT code", "energy_above_hull_meV_per_atom": 23, "magnetic_order": "none"}, "notes_on_the_results": {"notes": ["Within 1.5 eV of the Fermi level the density of states, per eV and atom and averaged over about 0.1 eV, is highest (0.97) at +0.50 eV. Within 1.5 eV of the Fermi level it is lowest (0.34) at −0.15 eV.", "The remaining notes are on the crystal's structure and ground state.", "The crystal lies 23 meV per atom above another structure of this formula, one built by analogy with a form of Ce₂Pd₂Sn, in space group P4/mbm."]}, "run_times": {"this_property": ["Our DFT code, r²SCAN single point with density of states (10 atoms, 320 k-points, 1,764-point k-mesh for the density of states): 68 s on 16 vCPUs (Intel Xeon)."]}}